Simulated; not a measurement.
{"formula": "LiMnFeF6", "space_group": "P321", "property": "band gap and magnetic moments under pressure", "method": {"name": "r²SCAN+U (U = 1.7 eV on Mn and 2.5 eV on Fe), from cells of slightly less and more volume with the shape and atoms relaxed, at 0 K", "program": "dft", "known_error": "In our tests of r²SCAN on nine mostly stiff crystals without moments, the gap's dE/d ln V was on average 1.0 eV from the measured one and its dE/dP 7 meV per GPa, though a soft crystal's error per GPa can be many times that, and those tests say nothing of a magnet's slopes."}, "notes": ["The remaining notes are on the crystal's structure and ground state.", "In our tests on five chlorides and bromides, the gap in r²SCAN with a U was up to 1.5 eV too narrow. We have tested no fluoride, whose gap may be several eV too narrow.", "r²SCAN+U can choose the wrong magnetic order, or give one to a crystal that really has none."], "caution": "The crystal's structure or ground state is in some doubt; see the notes after the results.", "values": {"gap_slope_with_pressure_meV_per_GPa": -45.1, "gap_slope_with_log_volume_eV": 3.15, "least_direct_gap_slope_with_log_volume_eV": 3.12, "log_moment_slope_with_log_volume": 0.07, "hydrostatic_bulk_modulus_GPa": 69.9}, "structure": {"cell": {"a": 8.715, "c": 4.721}, "sites": [["Li", "3e", 0.2959, 0, 0], ["Mn", "3f", 0.6367, 0, 0.5], ["Fe", "1b", 0, 0, 0.5], ["Fe", "2d", "1/3", "2/3", 0.9997], ["F", "6g", 0.0993, 0.8849, 0.7271], ["F", "6g", 0.1213, 0.5415, 0.7697], ["F", "6g", 0.2213, 0.7689, 0.2265]], "relaxed_in": "r²SCAN+U (U = 1.7 eV on Mn and 2.5 eV on Fe)", "starting_structure": "a calculated one from the Materials Project"}, "ground_state": {"method": "r²SCAN+U", "program": "dft", "energy_above_hull_meV_per_atom": 12, "band_gap_eV": 2.08, "magnetic_order": "ferrimagnetic"}, "notes_on_the_results": {"notes": ["With 2% less and more volume (steps of 0.02 in ln V), and the shape and atoms relaxed, in the same magnetic order, the pressure changes by +1.46 and −1.34 GPa, which is a bulk modulus of 69.9 GPa. Each 1% of volume changes a by 0.29% and c by 0.41%.", "The r²SCAN+U gap changes by −63 meV when squeezed and by +63 meV when stretched, so dE/d ln V is 3.15 eV and dE/dP is −45.1 meV per GPa.", "The least direct gap changes by −62 meV when squeezed and by +63 meV when stretched, so its dE/d ln V is 3.12 eV and its dE/dP is −44.7 meV per GPa.", "The integral of the spin density's size, which is 1.07 μB per atom, changes by −0.14% when squeezed and by +0.14% when stretched, so d ln m/d ln V is 0.07.", "The remaining notes are on the crystal's structure and ground state.", "The crystal lies 12 meV per atom above another structure of this formula, one from the Materials Project in space group P321 too but with its atoms arranged differently."]}, "run_times": {"this_property": ["r²SCAN+U relaxation in a fixed cell, 5 runs (27 atoms, 180 k-points, spin-polarised): from 37 s (1 step) to 95 s (4 steps) on 16 vCPUs (AMD EPYC), summing to 4.6 min.", "r²SCAN+U single point with band energies, 3 runs (27 atoms, 180 k-points, bands at 17 k-points, spin-polarised): 29 to 31 s each on 16 vCPUs (AMD EPYC), summing to 90 s.", "Together these used 98 vCPU-minutes."]}}